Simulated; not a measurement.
{"film": "Mo", "face": "Mo(110)", "precursor": "Mo(CH2CHCH2)4", "co_reactants": ["(CH3)2NNH2"], "about": "A calculated cycle of thermal atomic layer deposition (ALD), in growth on one face of the film itself, so it says nothing of nucleation on another material. Its values are calculated, and use a measurement only where they say so. The precursor and the process may never have been tried, and volatility wasn't calculated. * marks an adsorbed species, (g) a gas and (s) a solid. Formulas show which atoms are joined, and no multiple bonds.", "caveat": "In rev-vdW-DF2's tests of this slab with Cl, CO and an adatom, a finer k-mesh than the energies' moved an energy of adsorption by up to 0.03 eV (1.5%), a wider cell (where the site was the same) by 0.02 eV (0.8%), and more held layers by 0.02 eV (0.9%), where the percentages are of those energies' mean size.", "series": ["Thermal ALD on Mo(110) with (CH3)2NNH2, in which the metal's precursor changes", "Thermal ALD on Mo(110) from Mo(CH2CHCH2)4, in which the co-reactant changes", "Thermal ALD from Mo(CH2CHCH2)4 and (CH3)2NNH2, in which the film or its face changes"], "conditions": "Mo(CH2CHCH2)4 at 10 Pa for 2 s, then (CH3)2NNH2 at 100 Pa for 10 s, each followed by 5 s in vacuum.", "method": {"slab": "The slab was cut from the crystal at rev-vdW-DF2's lattice (a = 3.149 Å), and is 6.7 Å thick, with its lowest 50% of atoms held.", "dft": "Plane-wave PAW DFT in our DFT code. Each adsorbed fragment and each step was calculated alone on a slab about 11 to 14 Å wide. Learned potentials proposed poses and paths, and rev-vdW-DF2 gave the structures and the adsorbates' harmonic vibrations. r²SCAN+rVV10, optB88-vdW and RPBE are single points on those. optB88-vdW is close kin to rev-vdW-DF2, so their agreement shows little. RPBE has no dispersion, and can leave a molecule unbound on those structures, which acts as a false barrier to its landing, so its kinetics means little for bulky precursors.", "network": "The steps were listed by rule: the loss of each ligand, the scissions of small fragments, chosen transfers of H and of ligands, and the ways to volatile products. A step outside that list may be faster. A metal complex or silane that any of our cycles doses is taken only in the pose in which it lands, even where a step makes it on the face. Some have a form that is lower by 0.2 to about 2 eV, so such a step can be far too slow. A larger ligand breaks down only by the one or two routes that a rough search with the learned potential PET-MAD found easiest, and takes H in one order. That choice matters: for one Ru precursor, adding other cycles' carbon fragments cut the growth 7 to 600 times, and the precursor's own deposition thousands of times.", "rates": "Harmonic transition-state theory, on the adsorbates' own modes less a saddle's lowest, with those under 50 cm⁻¹ raised to that, and ideal gases with their full entropy. There's no tunnelling, and equivalent paths count once. Diffusion and a molecule's landing in its adsorbed state are assumed to have no barrier. An atom joins or leaves a solid, with no barrier, as a bare adatom. On a flat face a lone one usually lies well above the solid, so the last ligand may leave more easily at a real step or island. A metal atom can also do so with one of the face's O, as at a kink, and in a further run with one halogen. Either can give etching, which may or may not be real. Where DFT's layers of a compound film's own elements, or of Al or Zn, gather into islands, atoms also pass straight between those and the solids, which can speed etching as well as growth, though a step's values are a lone adatom's. Other atoms first have to leave theirs.", "simulation": "Our own mean-field rate equations, with 15 sites a nm² and nothing fitted to measurements, ran from the clean face for up to 100 cycles. Residues can go on building up for thousands, so even a growth that isn't marked as still changing may later fall, or stop. By-products never return, one with a metal, Si or B but no C or H leaves no faster than its vapour pressure in that functional allows (where it isn't also a reactant, and the calculated solids and 100 Pa of O2 can make it up; RPBE's is often many powers of ten above the others', and can give false etching), and the face keeps its structure. In a cycle, residues stay on top and block the face, and a solid that their chemical potentials favour is only noted. The precursor was also run by itself, on the steps that all its cycles on this face share, and once more with its metal's carbides, nitrides, oxides and phosphides free to grow and one atomic layer of the film within reach. Any carbon of its own can also become graphite, with no barrier, in a third such run, and in no other. In those three its own O, and its N except on a nitride, are crowded as its other fragments are. No other solid has a surface of its own, so the model can miss the growth of an oxide that ends a real window. The cycles ended sooner only where they repeated exactly, or were very slow to integrate. Any others are marked as still changing if their deposit varied by over 5% plus 0.005 atoms a nm² in the last 30, unless they swing. A swing's mean can depend on the time steps. Bare foreign adatoms that are under 1e-20 a site name no solid, unless the face also holds islands of them, or bare carbon chains.", "crowding": "A fragment's binding weakens as in DFT's layers of it, or of one with the same two or more atoms other than H, and steeply beyond the densest, which a small cell can make too sharp for a large ligand. Any other, and NH3, is raised by the layer's spreading pressure times its van der Waals footprint, and if it's volatile by at most its binding. Any attraction in DFT's layers is left out, unless single atoms gather into islands. A gas with a calculated vapour pressure counts as volatile above 1e-4 Pa, a sharp switch that can itself start or stop the growth. Only this cycle's own layers lend their curves, so another cycle on this face may crowd the same fragment differently. A molecule that may lie on top of the layer takes almost no room, so one that evaporates slowly can pile up past a layer. A metal complex's saddle is raised as its reactants are, and any other by the mean of its two sides. There are no hydrogen bonds between unlike species, so NH3 and H2O are hindered too much. In 5678 of our rev-vdW-DF2 calculations of a fragment or a saddle in a layer of another, made after this rule was chosen, the mean rise was 0.52 eV, and 0.80 eV by this rule, whose mean error was 0.50 eV (77% of the rises' mean size). 40% of those layers were of O, CO, Cl or F, and 75% on pure metals. A full layer can jam, since a step's products need their whole size in it, which can give a false lack of growth. Growth can be very sensitive to those sizes: making one residue 7% smaller cut one cycle's a hundredfold, and giving fragments that differ only in H their own sizes, in place of one, moved some onsets by over 200 K, in several functionals alike. The model also assumes that H crowds only H, that bare metal atoms crowd only each other, that a co-reactant's own O, N, halogen, Si, B, Al or Zn species crowd only each other (but for O beside a halide or oxide precursor), and that all the rest crowd each other. In DFT's layers those groups do crowd each other. The assumption stands in for a real layer's defects and for reactions on top of it, so the groups' amounts can add up to more than a real face holds. One further run has a single group. Where a layer was calculated in two cells, and its lone fragment binds more strongly in the wider one than in the narrower, that gain is left out, as is any smaller repulsion."}, "checks_against_measurements": ["This model missed our pass mark against published processes (70% of each outcome right, and temperatures within 50 K, better than guessing their median and 75% in order). So did an earlier version, whose cases guided its changes. It ran at its own doses, on flat faces, and is fitted to no case, but wasn't built blind to any. Growth counted, self-limited or not, at any temperature that the paper tried, unless one foreign solid stayed favoured. The figures are rev-vdW-DF2's. Its new cases are too few for a pass. Of 6 processes that grew the metal, it grew it in 3, but all of those are just old cases with one more dose. In 6 that grew an oxide or a nitride, it grew no metal, but nothing else either. For 7 precursors, its temperatures of decomposition were a mean 219 K from the published ones (42% of the absolute temperature; +162 K with its sign), or 120 K (23%; +40 K) if their carbon can become graphite, against 85 K for guessing their median. Many of the published ones are only upper bounds, and one is disputed. On the old cases, which are no test of the changes, it grew the metal in 19 of the 24 that did (RPBE in 4, and rev-vdW-DF2 in 2 if every adsorbate crowds every other), and wrongly in 3 of the 11 that didn't. It was off by 78 K (16%; +58 K) in 18 lowest reported temperatures of growth, against 47 K for guessing, and by 267 K (50%; +255 K) in 8 of decomposition, or 126 K (24%; +37 K) with graphite, against 86 K. Temperatures outside 50 to 650 °C count as those ends, and without graphite 9 of the 15 precursors didn't decompose below 650 °C. Most of the processes that grew the metal burn the ligands of Ru, Rh or Ir, and none confirms the model's growth from a chloride, or of a silicide or an aluminide.", "Against the tabulated enthalpies of 26 whole reactions of 12 precursors (halides, carbonyls and RuO₄), for each molecule of precursor, the mean absolute error was 1.57 eV (47% of the mean size) in rev-vdW-DF2, 1.59 (47%) in r²SCAN+rVV10, 1.94 (57%) in optB88-vdW and 1.76 (52%) in RPBE. Every one was too far uphill in every method, so the methods' spread doesn't show this error. VASP repeated three of them in all but RPBE, and was a further 0.05 to 0.36 eV uphill (2% to 13% of the error). In rev-vdW-DF2, 93 differences between them of over 0.3 eV (5.1 on average) were 15% off, and 95% had the right sign. So rev-vdW-DF2 missed our pass mark (0.5 eV and 15%). For 3 that burn two precursors' ligands, the mean absolute error was 5.53 eV (8.9% of the mean size) in rev-vdW-DF2, 4.46 (7.1%) in r²SCAN+rVV10, 5.67 (9.1%) in optB88-vdW and 4.88 (7.8%) in RPBE. So rev-vdW-DF2 missed our pass mark (the same).", "Against 15 barriers of small molecules on Ru, Rh, Ir and NiAl, derived from measurements (three are those of functionals that match molecular beams, one of them RPBE), the mean absolute error was 0.41 eV (46% of the mean size) in rev-vdW-DF2, 0.50 (55%) in r²SCAN+rVV10, 0.35 (39%) in optB88-vdW and 0.16 (18%) in RPBE. On average rev-vdW-DF2 put the 7 from the gas 0.56 eV (77%) too low, the 5 splittings on the surface 0.29 eV (31%) too low and the 3 recombinations 0.28 eV (22%) too high. In rev-vdW-DF2, 29 differences between them of over 0.2 eV (0.87 on average) were 58% off, and 86% had the right sign. So rev-vdW-DF2 missed our pass mark (0.2 eV and 25%, with differences under 50% off and 85% right in sign). RPBE met it. Trends between faces are barely tested. No measured case had a halogen, a precursor or a large ligand, or was on Mo or a silicide.", "Against 9 binding energies of H, O and small molecules on Ru, Rh and Ir, derived from measurements, the mean absolute error was 0.33 eV (29% of the mean size) in rev-vdW-DF2, 0.49 (43%) in r²SCAN+rVV10, 0.33 (29%) in optB88-vdW and 0.29 (25%) in RPBE. In rev-vdW-DF2, all of them were too strong. RPBE's error is mostly that of NH₃ and two alkanes, which it binds too weakly or not at all. In rev-vdW-DF2, 7 differences between them of over 0.2 eV (0.61 on average) were 25% off, and 100% had the right sign. So rev-vdW-DF2 missed our pass mark (0.2 eV and 25%, with differences under 50% off and 85% right in sign). Trends between faces are barely tested. No measured case had a halogen, a precursor or a large ligand, or was on Mo or a compound."], "this_network": {"fragments": 59, "steps": {"with a saddle": 94, "with an estimated top": 5, "left out for want of a value": 1}, "layers": 12, "left_out": ["Mo(CH2CHCH2)2* + H* → Mo(CH2CHCH2)* + CH3CHCH2*"]}, "how_steps_are_given": "Each functional's list is the reaction energy and the barrier (electronic, in eV), and log10 of the rate constant per second at 200, 300 and 400 °C. All are for the bare face, and count from reactants that lie apart, so crowding changes them. A rate is the constant times each reactant's coverage, and a landing's is for one site at its dose's pressure. The bonds and the prefactor are rev-vdW-DF2's, and the prefactor goes with the electronic barrier at 300 °C. The lists of fastest steps rank only scissions, chosen transfers and desorption, and not additions or most other reverse steps, which may be faster.", "cycle": {"simulation": "rev-vdW-DF2's at 400 °C", "outcome": "no growth of Mo, with solid C favoured", "route": "A closed route for one unit of film, which doesn't run at any useful rate. It's pieced together from the commonest steps in any of that simulation's cycles, with a preference for taking up a co-reactant and for ordinary by-products.", "net": {"reaction": "Mo(CH2CHCH2)4(g) + (CH3)2NNH2(g) → Mo(s) + 11/3 CH3CHCH2(g) + CH3NCH2(g) + HCN(g)", "electronic energy, and free energy at 200, 300 and 400 °C with each gas at 1 bar, in eV": {"rev-vdW-DF2": [-0.12, -3.89, -4.61, -5.32], "r²SCAN+rVV10": [0.1, -3.67, -4.39, -5.1], "optB88-vdW": [-0.2, -3.97, -4.68, -5.39], "RPBE": [-1.76, -5.53, -6.25, -6.96]}, "agreement": "The functionals agree on the sign at 300 °C, where they differ by up to 1.86 eV, or 37% of its mean size.", "by_other_methods": {"about": "Enthalpy at 298 K, partly from measurement. The gases and the solid's free atoms are in each method, in Gaussians, with rev-vdW-DF2's vibrations. The atoms condense by their elements' measured enthalpies of sublimation (CRC Handbook, 2000), and a compound forms from its elements in rev-vdW-DF2. It has no spin–orbit coupling, whose lowering of a heavy atom would put deposition further downhill. No rate or simulation uses it. Against the tabulated enthalpies of 12 reductions of gaseous halides and oxides by H₂, the mean absolute error was 0.46 eV (20% of the mean size) in ωB97M-V, 0.55 (23%) in ωB97M(2) and 0.35 (15%) in CCSD(T). So ωB97M-V missed our pass mark (0.5 eV and 15%). On the 26 reactions by which the slabs' methods were checked, the mean absolute error was 0.72 eV (21% of the mean size) in ωB97M-V, 0.85 (25%) in ωB97M(2) and 0.32 (9.4%) in CCSD(T). On the 3 that burn ligands, the mean absolute error was 1.68 eV (2.7% of the mean size) in ωB97M-V, 1.68 (2.7%) in ωB97M(2) and 0.32 (2.1%) in CCSD(T) (on the 1 that gave a value). No scored case had Rh or Ir.", "enthalpy_at_25_°C_eV": {"CCSD(T)": -1.27, "ωB97M-V": -1.65, "ωB97M(2)": -0.88}}}, "doses": [{"dose": "Mo(CH2CHCH2)4", "sum": "Mo(CH2CHCH2)4(g) + 2 H* → Mo(s) + 11/3 CH3CHCH2(g) + 1/2 C2*", "steps": [{"step": "Mo(CH2CHCH2)4(g) → Mo(CH2CHCH2)4*", "rev-vdW-DF2": [-2.42, 0.0, 3.7, 3.7, 3.6], "r²SCAN+rVV10": [-2.95, 0.0, 3.7, 3.7, 3.6], "optB88-vdW": [-2.16, 0.0, 3.7, 3.7, 3.6], "RPBE": [-0.26, 0.0, 3.7, 3.7, 3.6]}, {"step": "Mo(CH2CHCH2)4* → Mo(CH2CHCH2)3* + CH2CHCH2*", "rev-vdW-DF2": [-4.38, 0.66, 5.3, 6.6, 7.6], "r²SCAN+rVV10": [-4.62, 0.64, 5.5, 6.8, 7.8], "optB88-vdW": [-4.08, 0.55, 6.5, 7.6, 8.4], "RPBE": [-3.48, 0.44, 7.7, 8.6, 9.3], "bonds_at_the_saddle": "Mo–C 2.67 Å", "log10_prefactor": 12.5}, {"step": "Mo(CH2CHCH2)3* → Mo(CH2CHCH2)2* + CH2CHCH2*", "rev-vdW-DF2": [-1.26, 0.07, 12.2, 12.3, 12.4], "r²SCAN+rVV10": [-1.43, 0.07, 12.2, 12.3, 12.4], "optB88-vdW": [-1.13, 0.08, 12.1, 12.2, 12.3], "RPBE": [-1.07, 0.09, 12.0, 12.1, 12.2], "bonds_at_the_saddle": "Mo–C 2.65 Å", "log10_prefactor": 12.9}, {"step": "Mo(CH2CHCH2)2* → Mo(CH2CHCH2)* + CH2CHCH2*", "times": "2/3", "rev-vdW-DF2": [0.3, 1.01, 2.2, 4.2, 5.5], "r²SCAN+rVV10": [0.34, 1.11, 1.1, 3.3, 4.8], "optB88-vdW": [0.26, 0.89, 3.5, 5.2, 6.4], "RPBE": [0.18, 0.85, 3.9, 5.6, 6.7], "bonds_at_the_saddle": "Mo–C 3.08 Å", "log10_prefactor": 13.1}, {"step": "Mo(CH2CHCH2)2* → Mo(CH2CHCH2)(CH2CHCH)* + H*", "times": "1/3", "rev-vdW-DF2": [-0.03, 0.62, 7.9, 8.9, 9.6], "r²SCAN+rVV10": [-0.04, 0.68, 7.3, 8.4, 9.1], "optB88-vdW": [-0.09, 0.65, 7.6, 8.7, 9.4], "RPBE": [-0.26, 0.66, 7.5, 8.6, 9.3], "bonds_at_the_saddle": "C–H 1.68 Å", "log10_prefactor": 14.3}, {"step": "Mo(CH2CHCH2)(CH2CHCH)* → Mo(CH2CHCH2)* + CH2CHCH*", "times": "1/3", "rev-vdW-DF2": [-0.05, 0.9, 3.7, 5.3, 6.4], "r²SCAN+rVV10": [-0.03, 0.95, 3.2, 4.9, 6.1], "optB88-vdW": [-0.02, 0.9, 3.7, 5.3, 6.4], "RPBE": [0.09, 1.02, 2.5, 4.3, 5.6], "bonds_at_the_saddle": "Mo–C 3.18 Å", "log10_prefactor": 13.2}, {"step": "Mo(CH2CHCH2)* → Mo* + CH2CHCH2*", "rev-vdW-DF2": [-0.13, 0.54, 6.8, 7.8, 8.5], "r²SCAN+rVV10": [-0.14, 0.53, 6.8, 7.8, 8.5], "optB88-vdW": [-0.15, 0.51, 7.0, 8.0, 8.6], "RPBE": [-0.2, 0.51, 7.0, 8.0, 8.6], "bonds_at_the_saddle": "Mo–C 3.01 Å", "log10_prefactor": 12.5}, {"step": "CH2CHCH* → CHCHCH* + H*", "times": "1/3", "rev-vdW-DF2": [-0.43, 0.39, 10.3, 10.8, 11.2], "r²SCAN+rVV10": [-0.51, 0.4, 10.2, 10.7, 11.1], "optB88-vdW": [-0.37, 0.41, 10.0, 10.6, 11.0], "RPBE": [-0.35, 0.4, 10.1, 10.7, 11.1], "bonds_at_the_saddle": "C–H 1.53 Å", "log10_prefactor": 14.2}, {"step": "CHCHCH* → C2H2* + CH*", "times": "1/3", "rev-vdW-DF2": [-1.16, 0.17, 11.2, 11.5, 11.7], "r²SCAN+rVV10": [-1.32, 0.15, 11.5, 11.8, 11.9], "optB88-vdW": [-1.18, 0.18, 11.1, 11.5, 11.7], "RPBE": [-1.22, 0.16, 11.4, 11.6, 11.9], "bonds_at_the_saddle": "C–C 1.84 Å", "log10_prefactor": 13.1}, {"step": "C2H2* → CHC* + H*", "times": "1/3", "rev-vdW-DF2": [-0.03, 1.07, 3.5, 5.3, 6.5], "r²SCAN+rVV10": [-0.08, 1.12, 3.0, 4.8, 6.1], "optB88-vdW": [-0.01, 1.1, 3.2, 5.0, 6.3], "RPBE": [0.01, 1.12, 3.0, 4.9, 6.2], "bonds_at_the_saddle": "C–H 1.69 Å", "log10_prefactor": 14.7}, {"step": "CHC* → C2* + H*", "times": "1/3", "rev-vdW-DF2": [-0.15, 1.0, 3.8, 5.5, 6.6], "r²SCAN+rVV10": [-0.21, 1.02, 3.6, 5.3, 6.5], "optB88-vdW": [-0.14, 1.05, 3.3, 5.1, 6.3], "RPBE": [-0.1, 1.05, 3.3, 5.0, 6.3], "bonds_at_the_saddle": "C–H 1.39 Å", "log10_prefactor": 14.3}, {"step": "CH* → C* + H*", "times": "1/3", "rev-vdW-DF2": [-0.01, 1.11, 2.3, 4.2, 5.5], "r²SCAN+rVV10": [-0.03, 1.18, 1.5, 3.5, 4.9], "optB88-vdW": [0.04, 1.17, 3.6, 5.0], "RPBE": [0.16, 1.24, 0.9, 3.0, 4.5], "bonds_at_the_saddle": "C–H 1.53 Å", "log10_prefactor": 13.9}, {"step": "CH2CHCH2* + H* → CH3CHCH2*", "times": "11/3", "rev-vdW-DF2": [0.69, 1.01, 2.5, 4.4, 5.8], "r²SCAN+rVV10": [0.79, 1.11, 1.4, 3.6, 5.1], "optB88-vdW": [0.61, 0.99, 2.8, 4.7, 6.0], "RPBE": [0.48, 0.92, 3.5, 5.3, 6.5], "bonds_at_the_saddle": "C–H 1.54 Å", "log10_prefactor": 13.3}, {"step": "CH3CHCH2* → CH3CHCH2(g)", "times": "11/3", "rev-vdW-DF2": [1.74, 1.74, -0.9, 2.4, 4.6], "r²SCAN+rVV10": [1.98, 1.98, -3.4, 0.3, 2.8], "optB88-vdW": [1.62, 1.62, 0.3, 3.4, 5.5], "RPBE": [0.72, 0.72, 10.0, 11.3, 12.2], "log10_prefactor": 17.6}, {"step": "2 C* → C2*", "times": "1/6", "rev-vdW-DF2": [-0.13, 1.65, -4.3, -1.3, 0.9], "r²SCAN+rVV10": [-0.1, 1.72, -5.0, -1.9, 0.4], "optB88-vdW": [-0.21, 1.57, -3.5, -0.6, 1.4], "RPBE": [-0.35, 1.39, -1.5, 1.1, 2.8], "bonds_at_the_saddle": "C–C 2.06 Å", "log10_prefactor": 13.2}, {"step": "Mo* → Mo(s)", "reaction_energy_eV": {"rev-vdW-DF2": -1.12, "r²SCAN+rVV10": -1.18, "optB88-vdW": -1.03, "RPBE": -0.99}}]}, {"dose": "(CH3)2NNH2", "sum": "(CH3)2NNH2(g) + 1/2 C2* → CH3NCH2(g) + HCN(g) + 2 H*", "steps": [{"step": "(CH3)2NNH2(g) → (CH3)2NNH2*", "rev-vdW-DF2": [-1.78, 0.0, 5.0, 5.0, 4.9], "r²SCAN+rVV10": [-1.97, 0.0, 5.0, 5.0, 4.9], "optB88-vdW": [-1.8, 0.0, 5.0, 5.0, 4.9], "RPBE": [-0.61, 0.0, 5.0, 4.8, 4.2]}, {"step": "(CH3)2NNH2* → N(CH3)2* + NH2*", "rev-vdW-DF2": [-2.32, 0.34, 10.8, 11.3, 11.7], "r²SCAN+rVV10": [-2.42, 0.45, 9.6, 10.3, 10.8], "optB88-vdW": [-2.35, 0.29, 11.3, 11.7, 12.0], "RPBE": [-2.22, 0.32, 10.9, 11.4, 11.8], "bonds_at_the_saddle": "N–N 1.84 Å", "log10_prefactor": 14.3}, {"step": "N(CH3)2* → CH3NCH2* + H*", "rev-vdW-DF2": [-0.8, 0.67, 7.1, 8.1, 8.8], "r²SCAN+rVV10": [-0.91, 0.65, 7.3, 8.3, 8.9], "optB88-vdW": [-0.7, 0.78, 5.9, 7.1, 8.0], "RPBE": [-0.68, 0.76, 6.1, 7.3, 8.1], "bonds_at_the_saddle": "C–H 1.40 Å", "log10_prefactor": 14.0}, {"step": "CH3NCH2* → CH3NCH2(g)", "rev-vdW-DF2": [2.67, 2.67, -10.3, -5.4, -2.0], "r²SCAN+rVV10": [2.92, 2.92, -13.1, -7.7, -4.0], "optB88-vdW": [2.59, 2.59, -9.5, -4.8, -1.5], "RPBE": [1.0, 3.9, 5.9], "log10_prefactor": 18.0}, {"step": "C2* → 2 C*", "times": "1/2", "rev-vdW-DF2": [0.13, 1.78, -5.2, -2.0, 0.3], "r²SCAN+rVV10": [0.1, 1.82, -5.6, -2.3, 0.1], "optB88-vdW": [0.21, 1.78, -5.1, -1.9, 0.4], "RPBE": [0.35, 1.74, -4.7, -1.5, 0.7], "bonds_at_the_saddle": "C–C 2.06 Å", "log10_prefactor": 13.7}, {"step": "NH2* → NH* + H*", "rev-vdW-DF2": [-0.92, 0.52, 9.3, 10.0, 10.5], "r²SCAN+rVV10": [-1.03, 0.5, 9.5, 10.1, 10.6], "optB88-vdW": [-0.89, 0.59, 8.5, 9.3, 9.9], "RPBE": [-0.81, 0.62, 8.2, 9.1, 9.7], "bonds_at_the_saddle": "N–H 1.27 Å", "log10_prefactor": 14.5}, {"step": "NH* → H* + N*", "rev-vdW-DF2": [-0.2, 1.16, 2.6, 4.5, 5.9], "r²SCAN+rVV10": [-0.25, 1.21, 2.1, 4.1, 5.5], "optB88-vdW": [-0.2, 1.22, 2.0, 4.0, 5.4], "RPBE": [-0.2, 1.19, 2.4, 4.3, 5.7], "bonds_at_the_saddle": "N–H 1.30 Å", "log10_prefactor": 14.8}, {"step": "C* + N* → CN*", "rev-vdW-DF2": [0.51, 1.96, -7.7, -4.1, -1.5], "r²SCAN+rVV10": [0.58, 2.09, -9.1, -5.2, -2.5], "optB88-vdW": [0.52, 1.95, -7.5, -4.0, -1.4], "RPBE": [0.43, 1.84, -6.4, -3.0, -0.6], "bonds_at_the_saddle": "C–N 1.88 Å", "log10_prefactor": 13.2}, {"step": "CN* + H* → HCN*", "rev-vdW-DF2": [0.12, 1.24, 0.5, 2.8, 4.4], "r²SCAN+rVV10": [0.18, 1.32, -0.4, 2.1, 3.8], "optB88-vdW": [0.11, 1.25, 0.4, 2.7, 4.3], "RPBE": [0.08, 1.24, 0.5, 2.8, 4.4], "bonds_at_the_saddle": "C–H 1.65 Å", "log10_prefactor": 13.7}, {"step": "HCN* → HCN(g)", "rev-vdW-DF2": [3.36, 3.36, -18.3, -12.1, -7.8], "r²SCAN+rVV10": [3.65, 3.65, -21.4, -14.7, -10.0], "optB88-vdW": [3.23, 3.23, -16.9, -11.0, -6.8], "RPBE": [2.58, 2.58, -9.9, -5.2, -1.9], "log10_prefactor": 17.4}]}]}, "competing_reactions": {"fastest_steps_of_each_reactant_and_ligand": {"Mo(CH2CHCH2)4*": [{"step": "Mo(CH2CHCH2)4* → Mo(CH2CHCH2)3(CH2CHCH)* + H*", "rev-vdW-DF2": [-4.42, 0.53, 7.9, 8.7, 9.4], "r²SCAN+rVV10": [-4.67, 0.66, 6.5, 7.6, 8.4], "optB88-vdW": [-4.1, 0.61, 7.1, 8.1, 8.8], "RPBE": [-3.17, 0.92, 3.7, 5.3, 6.4], "bonds_at_the_saddle": "C–H 1.31 Å", "log10_prefactor": 13.4}, {"step": "Mo(CH2CHCH2)4* → Mo(CH2CHCH2)3* + CH2CHCH2*", "values": "as above"}, {"step": "Mo(CH2CHCH2)4* + H* → Mo(CH2CHCH2)3* + CH3CHCH2*", "note": "Its top isn't a converged saddle, but is held where a learned potential's was. In DFT further bonds parted beyond its top.", "rev-vdW-DF2": [-3.68, -3.5, -0.4, 1.8], "r²SCAN+rVV10": [-3.83, 1.67, -4.3, -1.0, 1.3], "optB88-vdW": [-3.47, 1.55, -3.0, 0.0, 2.2], "RPBE": [-3.0, 1.36, -1.0, 1.7, 3.6], "log10_prefactor": 13.7}, {"step": "Mo(CH2CHCH2)4* → Mo(CH2CHCH2)4(g)", "rev-vdW-DF2": [2.42, 2.42, -12.2, -7.2, -3.6], "r²SCAN+rVV10": [2.95, 2.95, -17.9, -11.8, -7.6], "optB88-vdW": [2.16, 2.16, -9.5, -4.9, -1.7], "RPBE": [0.26, 0.26, 10.7, 11.8, 12.5], "log10_prefactor": 14.1}], "(CH3)2NNH2*": [{"step": "(CH3)2NNH2* → N(CH3)2* + NH2*", "values": "as above"}, {"step": "(CH3)2NNH2* → CH3N(CH2)NH2* + H*", "rev-vdW-DF2": [-0.79, 0.5, 8.8, 9.4, 9.9], "r²SCAN+rVV10": [-0.89, 0.52, 8.5, 9.3, 9.8], "optB88-vdW": [-0.68, 0.58, 7.9, 8.7, 9.3], "RPBE": [-0.56, 0.63, 7.3, 8.2, 8.9], "bonds_at_the_saddle": "C–H 1.43 Å", "log10_prefactor": 13.8}, {"step": "(CH3)2NNH2* → (CH3)2NNH2(g)", "rev-vdW-DF2": [1.78, 1.78, -0.2, 3.0, 5.1], "r²SCAN+rVV10": [1.97, 1.97, -2.2, 1.3, 3.7], "optB88-vdW": [1.8, 1.8, -0.4, 2.7, 4.9], "RPBE": [0.61, 0.61, 12.3, 13.1, 13.1], "log10_prefactor": 18.6}], "CH2CHCH2*": [{"step": "CH2CHCH2* → CH2CHCH* + H*", "rev-vdW-DF2": [-0.37, 0.53, 9.2, 10.0, 10.6], "r²SCAN+rVV10": [-0.41, 0.58, 8.7, 9.6, 10.3], "optB88-vdW": [-0.37, 0.54, 9.1, 9.9, 10.5], "RPBE": [-0.35, 0.57, 8.9, 9.7, 10.4], "bonds_at_the_saddle": "C–H 1.76 Å", "log10_prefactor": 14.7}]}, "the_precursor_alone": {"about": "One dose and purge of the precursor on the clean face at 400 °C, in rev-vdW-DF2's simulation.", "gases_given_off_less_taken_up_per_nm2": {"H2(g)": 12, "Mo(CH2CHCH2)4(g)": -1.2}, "left_on_each_nm2": {"C2*": 6.6, "C*": 0.89}, "one_of_its_routes": "Mo(CH2CHCH2)4(g) → Mo(s) + 10 H2(g) + 6 C2*", "steps": [{"step": "Mo(CH2CHCH2)4(g) → Mo(CH2CHCH2)4*", "values": "as above"}, {"step": "Mo(CH2CHCH2)4* → Mo(CH2CHCH2)3(CH2CHCH)* + H*", "values": "as above"}, {"step": "Mo(CH2CHCH2)3(CH2CHCH)* → Mo(CH2CHCH2)3* + CH2CHCH*", "note": "Its top isn't a converged saddle, but is held where a learned potential's was.", "rev-vdW-DF2": [-0.34, 1.57, -2.0, 0.9, 3.0], "r²SCAN+rVV10": [-0.36, 1.68, -3.2, 0.0, 2.2], "optB88-vdW": [-0.35, 1.44, -0.6, 2.1, 4.0], "RPBE": [-0.66, 1.12, 2.8, 4.9, 6.4], "log10_prefactor": 14.7}, {"step": "Mo(CH2CHCH2)3* → Mo(CH2CHCH2)2* + CH2CHCH2*", "values": "as above"}, {"step": "Mo(CH2CHCH2)2* → Mo(CH2CHCH2)(CH2CHCH)* + H*", "values": "as above"}, {"step": "Mo(CH2CHCH2)(CH2CHCH)* → Mo(CH2CHCH2)* + CH2CHCH*", "values": "as above"}, {"step": "Mo(CH2CHCH2)* → Mo* + CH2CHCH2*", "values": "as above"}, {"step": "CH2CHCH2* → CH2CHCH* + H*", "times": "2", "values": "as above"}, {"step": "CH2CHCH* → CHCHCH* + H*", "times": "4", "values": "as above"}, {"step": "CHCHCH* → C2H2* + CH*", "times": "4", "values": "as above"}, {"step": "C2H2* → CHC* + H*", "times": "4", "values": "as above"}, {"step": "CHC* → C2* + H*", "times": "4", "values": "as above"}, {"step": "CH* → C* + H*", "times": "4", "values": "as above"}, {"step": "2 C* → C2*", "times": "2", "values": "as above"}, {"step": "2 H* → H2*, with no saddle by assumption", "times": "10", "note": "Many starts of H2* fell apart as they relaxed on the learned potential PET-MAD, so the simulation lets it split and rejoin with no saddle, beside any path that has one. DFT didn't test that.", "reaction_energy_eV": {"rev-vdW-DF2": 1.01, "r²SCAN+rVV10": 1.13, "optB88-vdW": 0.99, "RPBE": 0.95}}, {"step": "H2* → H2(g)", "times": "10", "rev-vdW-DF2": [0.4, 0.4, 10.5, 11.1, 11.6], "r²SCAN+rVV10": [0.49, 0.49, 9.5, 10.3, 10.9], "optB88-vdW": [0.35, 0.35, 11.0, 11.6, 11.9], "RPBE": [0.21, 0.21, 12.6, 12.8, 13.0], "log10_prefactor": 14.7}, {"step": "Mo* → Mo(s)", "values": "as above"}]}, "by_thermodynamics": {"about": "Each reactant's most favourable overall reaction by itself or with the film, whatever its rate, among the calculated solids and this network's gases, by rev-vdW-DF2's free energy at 300 °C.", "Mo(CH2CHCH2)4": {"reaction": "23 Mo(s) + Mo(CH2CHCH2)4(g) → 12 Mo2C(s) + 10 H2(g)", "electronic energy, and free energy at 200, 300 and 400 °C with each gas at 1 bar, in eV": {"rev-vdW-DF2": [-7.78, -15.34, -16.41, -17.52], "r²SCAN+rVV10": [-6.24, -13.8, -14.87, -15.99], "optB88-vdW": [-7.06, -14.62, -15.69, -16.8], "RPBE": [-4.87, -12.42, -13.49, -14.61]}, "agreement": "The functionals agree on the sign at 300 °C, where they differ by up to 2.92 eV, or 19% of its mean size."}, "(CH3)2NNH2": {"reaction": "8 Mo(s) + (CH3)2NNH2(g) → 2 Mo2C(s) + 2 Mo2N(s) + 4 H2(g)", "electronic energy, and free energy at 200, 300 and 400 °C with each gas at 1 bar, in eV": {"rev-vdW-DF2": [-3.04, -5.58, -5.91, -6.26], "r²SCAN+rVV10": [-2.55, -5.09, -5.43, -5.77], "optB88-vdW": [-3.06, -5.6, -5.93, -6.28], "RPBE": [-1.41, -3.95, -4.28, -4.63]}, "agreement": "The functionals agree on the sign at 300 °C, where they differ by up to 1.65 eV, or 31% of its mean size."}}, "decomposition_in_the_gas": {"method": "Single points in Gaussian bases in our DFT code, on PBE0-D3(BJ) structures, for the single steps that a search with the learned potential OrbMol-v2 found likeliest. Saddles have transition-state theory's rates, and bonds that break without one a ceiling, from rejoining at every collision. The rates are for 10 Pa of the vapour in 100 Pa of N2, and are forward ones alone, so less is lost where the products rejoin. Surfaces, chains and routes of several steps aren't counted, and can be far faster. Against 5 measured rates of silanes' and aluminium alkyls' eliminations at high pressure, the rates were off by a mean factor of 18.1 in ωB97M-V, 19.8 in PBE0-D3(BJ) and 86.0 in r²SCAN-D4. As free-energy barriers, in ωB97M-V, 8 differences between them of over 0.2 eV (0.68 on average) were 29% off, and 100% had the right sign. So ωB97M-V missed our pass mark (tenfold, with differences under 50% off and 85% right in sign). No transition metal's rate was checked, nor the slowing at low pressure. These rates aren't in the simulation.", "Mo(CH2CHCH2)4": {"fastest_at_400_°C": "Mo(CH2CHCH2)4 → Mo(CH2CHCH2)3 + CH2CHCH2", "doubts": ["Some of these results are doubtful; see the notes after them."], "log10 of a ceiling on the calculated channels' forward rate per second at 200, 300 and 400 °C": {"ωB97M-V": [0.5, 4.2, 6.1], "PBE0-D3(BJ)": [1.8, 5.1, 6.3], "r²SCAN-D4": [3.1, 5.7, 6.5], "ωB97M(2)": [-4.4, 0.2, 3.4], "CCSD(T)": [-3.0, 1.3, 4.3]}, "notes_on_the_results": {"doubts": ["ωB97M-V's energy of Mo(CH2CHCH2)4 → Mo(CH2CHCH2)3 + CH2CHCH2 is 32 kJ/mol below CCSD(T)'s 255 (both electronic), so the main value is unsure.", "The energy of Mo(CH2CHCH2)4 → Mo(CH2CHCH2)3 + CH2CHCH2 by ωB97M(2) lies 44 kJ/mol outside the other functionals' 199 to 223 (all electronic). Either side may be wrong."]}}, "(CH3)2NNH2": {"fastest_at_400_°C": "(CH3)2NNH2 → N(CH3)2 + NH2", "log10 of a ceiling on the calculated channels' forward rate per second at 200, 300 and 400 °C": {"ωB97M-V": [-9.6, -4.9, -1.7], "PBE0-D3(BJ)": [-8.5, -4.0, -1.1], "r²SCAN-D4": [-6.3, -2.5, 0.1], "ωB97M(2)": [-10.2, -5.3, -2.0], "CCSD(T)": [-9.4, -4.7]}}}}, "simulated_growth": {"about": "Simulated every 25 °C. Growth is the metal's atoms a nm² in the last cycle, and counts from 0.15. It's unlimited, as in chemical vapour deposition, if it's over 30 or if a dose of the precursor by itself still deposits over a quarter as much after 200 to 1,900 s of it, on the shared steps, which lack any traps or routes that this cycle's add. That deposit may then still be changing, by tenfold or more. What one reactant deposits otherwise is named at about that share, and etching is a net loss of the metal. Such rates assume an endless supply of gas. Self-limited growth needn't be saturated, since the cycle may clear the residues that stop a reactant by itself. A window is where growth is self-limited, the metal's share of the deposit is within 9 at.% of the film's, the precursor doesn't go on depositing with its residues, and no foreign solid is named. One is named only if it's favoured at the end of every dose (in unlimited growth, of the precursor's), among the elements and the incomplete set of compounds, nearly all binary, that were calculated. The face also has to hold over one atom a nm² of each of its foreign elements, even if only in whole ligands, so a solid may be favoured within a window too. Of several, the one that gains most for each of its atoms is named, though another may be more stable. All four functionals put every checked deposition from a halide, a carbonyl or RuO4 too far uphill, by about half of its enthalpy's mean size, so a lack of growth, or etching, may be false even where they agree.", "doubt": "As the precursor lands, a ligand already lets go of much of its hold on the metal, so its binding includes that, and its first barriers aren't those of the whole molecule. Whether a search finds such a form is partly chance, and can make similar precursors' binding differ by over 2 eV. The precursor's carbon has no sink in the model's main runs, so any that stays shuts the face, and limits the growth by assumption. A lack of deposition by the precursor alone, or a window's upper end, is therefore no sign that it's stable. In the other limit, if its carbon can also become graphite with no barrier, which may be too easy, the precursor alone first goes on depositing at 225 °C in rev-vdW-DF2. Only bare C atoms and chains become graphite, so any other fragments can jam the face, and delay that by over 100 K. Near or below the simulated amounts of C*, DFT's layers rebuild the face or react, so their saturation is unsure, and a real face may go on reacting.", "rev-vdW-DF2": {"outcomes": {"50 to 650 °C": "no growth of Mo, with solid C favoured"}, "°C": [100, 150, 200, 250, 300, 350, 400], "Mo in a cycle": [0, 0, 0, 0, 0, 0, 0], "Mo from the precursor alone, with no sink for its carbon": [0, 0, 0, 0, 0, 0, 0], "Mo from the precursor alone, if its residues can form solids, and its carbon graphite, with no barrier": [0, 0, 0.084, 1.9, 22, 280, 2600], "C left in broken ligands by its first dose": [3.5, 3.6, 4.3, 13, 14, 14, 14], "at_400_°C_where_the_cycles_give_no_growth": {"left_on_each_nm2": {"C2*": 6.7, "C*": 0.86, "N*": 0.56}}}, "r²SCAN+rVV10": {"outcomes": {"50 to 650 °C": "no growth of Mo, with solid C favoured"}, "°C": [100, 150, 200, 250, 300, 350, 400], "Mo in a cycle": [0, 0, 0, 0, 0, 0, 0], "Mo from the precursor alone, with no sink for its carbon": [0, 0, 0.027, 0, 0, 0, 0], "Mo from the precursor alone, if its residues can form solids, and its carbon graphite, with no barrier": [0, 0, 0.06, 0.4, 4.0, 46, 490], "C left in broken ligands by its first dose": [3.8, 4.1, 4.9, 7.4, 14, 14, 14], "at_400_°C_where_the_cycles_give_no_growth": {"left_on_each_nm2": {"C2*": 6.9, "C*": 0.39, "N*": 0.23}}}, "optB88-vdW": {"outcomes": {"50 to 650 °C": "no growth of Mo, with solid C favoured"}, "°C": [100, 150, 200, 250, 300, 350, 400], "Mo in a cycle": [0, 0, 0, 0, 0, 0, 0], "Mo from the precursor alone, with no sink for its carbon": [0.0094, 0, 0, 0, 0, 0, 0], "Mo from the precursor alone, if its residues can form solids, and its carbon graphite, with no barrier": [0.022, 0.072, 1.7, 22, 380, 4200, 31000], "C left in broken ligands by its first dose": [4.6, 5.9, 12, 13, 14, 14, 14], "at_400_°C_where_the_cycles_give_no_growth": {"left_on_each_nm2": {"C2*": 6.6, "N*": 1.5, "C*": 1.0}}}, "RPBE": {"outcomes": {"50 to 650 °C": "no growth of Mo, with solid C favoured"}, "°C": [100, 150, 200, 250, 300, 350, 400], "Mo in a cycle": [0, 0, 0, 0, 0, 0, 0], "Mo from the precursor alone, with no sink for its carbon": [0, 0, 0, 0, 0, 0, 0], "Mo from the precursor alone, if its residues can form solids, and its carbon graphite, with no barrier": [0.081, 0.13, 0.21, 0.32, 0.45, 0.63, 0.85], "C left in broken ligands by its first dose": [7.8, 7.1, 7.8, 9.0, 11, 11, 11], "at_400_°C_where_the_cycles_give_no_growth": {"left_on_each_nm2": {"C2*": 5.4, "N*": 4.4, "C*": 0.99}, "most_limiting_step": "The face is still slowly filling with C, of which the doses remove less than they bring."}}, "rev-vdW-DF2, if every adsorbate crowds every other": {"50 to 100 °C": "no growth of Mo, with solid MoC favoured", "125 to 650 °C": "no growth of Mo, with solid C favoured"}}, "one_simulated_cycle": {"about": "Cycle 100 of rev-vdW-DF2's simulation at 400 °C, on each nm². Only the largest amounts are given.", "doses": [{"dose": "Mo(CH2CHCH2)4", "gases_given_off_less_taken_up": {}, "left_after_its_purge": {"C2*": 6.7, "C*": 0.86, "N*": 0.56}}, {"dose": "(CH3)2NNH2", "gases_given_off_less_taken_up": {}, "left_after_its_purge": {"C2*": 6.7, "C*": 0.86, "N*": 0.56}}]}, "simulated_window_up_to_400_°C": {"rev-vdW-DF2": "none", "r²SCAN+rVV10": "none", "optB88-vdW": "none", "RPBE": "none", "agreement": "No functional has one.", "rev-vdW-DF2, if every adsorbate crowds every other": "none", "rev-vdW-DF2, if the steps whose tops weren't found have no barrier": "none"}}